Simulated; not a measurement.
{"formula": "CsAsSe3", "space_group": "P2_1", "property": "effective masses", "method": {"name": "r²SCAN+rVV10 without spin–orbit coupling or phonons, as the bare bands' conductivity masses, averaged over each edge's carriers at 300 K", "program": "The DFT code and BoltzTraP2 26.3.1", "known_error": "In our tests against HSE06 with spin–orbit coupling, r²SCAN's mean masses were 8% off for the electrons of 12 semiconductors and 13% off for the holes of nine, which were mostly too light."}, "notes": ["A carrier's mass is the harmonic mean over directions.", "The distance to the next band is the least at one k-point, among the states within 0.1 eV of the edge.", "Coordinates of k are in the reciprocal axes of the conventional cell.", "The remaining notes are on the crystal's structure and ground state.", "The gap in r²SCAN+rVV10 is typically 20 to 30% too narrow, by our tests."], "values": {"electron_mass_mₑ": 0.66, "electron_masses_by_direction_mₑ": {"at 20° from the normal to the bc plane": 0.47, "along b": 0.62, "at 20° from c": 1.3}, "electron_density_of_states_mass_mₑ": 1.1, "effective_density_of_conduction_states_at_300_K_per_cm3": 2.8e+19, "conduction_bottom_at": "near k = (0.32, 0, −0.56)", "distance_to_the_next_conduction_band_eV": 0.3, "hole_mass_mₑ": 2.0, "hole_masses_by_direction_mₑ": {"at 9° from [101]": 1.4, "along b": 1.8, "at 20° from [10−1]": 4.8}, "hole_density_of_states_mass_mₑ": 3.2, "effective_density_of_valence_states_at_300_K_per_cm3": 1.4e+20, "valence_top_at": "near k = (0.32, 0, −0.56)", "distance_to_the_next_valence_band_eV": 0.11}, "structure": {"cell": {"a": 5.015, "b": 7.871, "c": 8.548, "beta": 99.9}, "sites": [["Cs", "2a", 0.0625, 0, 0.1862], ["As", "2a", 0.2824, 0.0488, 0.7573], ["Se", "2a", 0.0885, 0.4015, 0.4182], ["Se", "2a", 0.4157, 0.6139, 0.4408], ["Se", "2a", 0.486, 0.8292, 0.905]], "relaxed_in": "r²SCAN+rVV10", "starting_structure": "a calculated one from the Alexandria database"}, "ground_state": {"method": "r²SCAN+rVV10", "program": "dft", "energy_above_hull_meV_per_atom": 0, "magnetic_order": "none"}, "run_times": {"this_property": ["r²SCAN+rVV10 single point with band energies, 6 runs (10 atoms, 36 k-points): from 8 s (bands at 55 k-points) to 35 s (bands at 320 k-points) on 16 vCPUs, summing to 2.3 min.", "r²SCAN+rVV10 single point with band energies (10 atoms, 36 k-points, bands at 2 k-points): 16 s on 4 vCPUs (Intel Xeon).", "BoltzTraP2, band interpolation and Boltzmann transport (10 atoms, 4 bands, 716 irreducible k-points): 20 s on 4 vCPUs (AMD EPYC).", "Together these used 39 vCPU-minutes."]}}